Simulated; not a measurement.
{"formula": "La6P2SeS3", "space_group": "C2/m", "property": "relaxed structure and formation energy", "method": {"name": "r²SCAN+rVV10", "program": "dft", "known_error": "On compounds with a large volume per atom in our tests, it missed measured formation enthalpies by 0.06 eV per atom and volumes by 1.7% on average. Its competing phases and elements may have used one too. Put on one zero, their energies agreed within 0.13 meV per atom in nine of ten, but about one magnetic run in fifty ended in another state."}, "notes": ["A learned potential took the relaxation's first steps, and DFT finished it. No distortion of lower symmetry was looked for, except any that an order of spins or orbitals brings, so the crystal may be unstable against one.", "The hull is built from a list of measured and predicted phases of these elements, in the same method. Most of those were relaxed by a learned potential and then loosely by DFT, which in a few left the potential's cell as it was.", "The states at the Fermi level are averaged over about 0.1 eV.", "A label such as La1 counts that element's sites, in the structure's order.", "The formation energy is relative to double hcp La, black P (measured enthalpies usually start from red P or else from white P, which lies higher), trigonal Se and orthorhombic S₈.", "Our list of phases has no other structure of this formula, so none was compared."], "structure": {"cell": {"a": 18.357, "b": 4.218, "c": 8.435, "beta": 103.02}, "sites": [["La", "4i", 0.1685, 0, 0.5807], ["La", "4i", 0.1705, 0, 0.0901], ["La", "4i", 0.498, 0, 0.74], ["P", "4i", 0.334, 0, 0.6679], ["Se", "2a", 0, 0, 0], ["S", "2c", 0, 0, 0.5], ["S", "4i", 0.3351, 0, 0.1661]], "relaxed_in": "r²SCAN+rVV10", "before_relaxation": {"source": "a calculated one from the Alexandria database", "space_group": "C2/m", "cell": {"a": 18.388, "b": 4.221, "c": 8.461, "beta": 102.96}, "sites": [["La", "4i", 0.1685, 0, 0.5802], ["La", "4i", 0.1705, 0, 0.0903], ["La", "4i", 0.498, 0, 0.7395], ["P", "4i", 0.3339, 0, 0.668], ["Se", "2a", 0, 0, 0], ["S", "2c", 0, 0, 0.5], ["S", "4i", 0.3349, 0, 0.1662]]}}, "values": {"formation_energy_eV_per_atom": -2.261, "energy_above_hull_meV_per_atom": 8, "cohesive_energy_eV_per_atom": 5.96, "band_gap_eV": 0.0, "states_at_fermi_level_per_eV_per_atom": 0.4, "unenhanced_sommerfeld_coefficient_mJ_per_K2_per_mol_of_atoms": 0.93, "density_g_per_cm3": 5.59, "volume_Å3_per_atom": 26.51, "magnetic_order": "none", "dimensions_of_bonding": 3, "is_polar": false, "nearest_neighbours_Å": {"La–P": 2.93, "La–S": 2.93, "La–Se": 3.04}, "neighbours": {"La1": "3 P (1 at 2.96 and 2 at 2.97 Å) and 3 S at 3.01 Å [LaP₃S₃ octahedron]", "La2": "3 S (1 at 2.94 and 2 at 3.00 Å), 2 P at 2.95 Å and 1 Se at 3.05 Å [LaS₃P₂Se octahedron]", "La3": "3 S (2 at 2.93 and 1 at 2.99 Å), 1 P at 2.93 Å and 2 Se at 3.04 Å [LaS₃PSe₂ octahedron]", "P": "6 La at 2.93 to 2.97 Å", "Se": "6 La (4 at 3.04 and 2 at 3.05 Å)", "S1": "6 La (4 at 2.93 and 2 at 3.01 Å)", "S2": "6 La at 2.94 to 3.01 Å"}, "lowest_mixture_of_other_formulas": [{"formula": "La3PS2", "space_group": "Immm", "share_of_atoms": 0.583, "formation_energy_eV_per_atom": -2.296, "structure_is_from": "Alexandria"}, {"formula": "La8P3Se4S", "space_group": "R-3m", "share_of_atoms": 0.333, "formation_energy_eV_per_atom": -2.194, "structure_is_from": "Alexandria"}, {"formula": "La6PS5", "space_group": "C2/m", "share_of_atoms": 0.083, "formation_energy_eV_per_atom": -2.383, "structure_is_from": "Alexandria"}], "energy_above_that_mixture_meV_per_atom": 8}, "notes_on_the_results": {"notes": ["Through its 3 P and 3 S, La1 shares edges with 12 La, and corners with 6 La (La–P/S–La 177 to 180°). Through its 2 P, 1 Se and 3 S, La2 shares edges with 12 La, and corners with 6 La (La–P/S/Se–La 177 to 180°). Through its 1 P, 2 Se and 3 S, La3 shares edges with 12 La, and corners with 6 La (La–S/P/Se–La 177 to 180°).", "No lower state came from starting with parallel spins."]}, "run_times": {"relaxation_and_ground_state": ["The learned potential PET-MAD, first guess at the structure, which DFT may not use (12 atoms): 8 s on 4 vCPUs (AMD EPYC).", "r²SCAN+rVV10 single point (12 atoms, 36 k-points, spin-polarised): 19 s on 4 vCPUs (AMD EPYC).", "r²SCAN+rVV10 single point, 4 runs (12 atoms): from 9 s (120 k-points, light settings) to 16 s (288 k-points) on 16 vCPUs, summing to 50 s.", "r²SCAN+rVV10 relaxation, 2 runs (12 atoms, 4 steps): 16 s (144 k-points) and 21 s (288 k-points) on 16 vCPUs (AMD EPYC).", "r²SCAN+rVV10 single point with band energies (12 atoms, 160 k-points, bands at 225 k-points): 1.9 min on 16 vCPUs (AMD EPYC).", "Together these used 55 vCPU-minutes."]}}